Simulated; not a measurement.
{"material": "amorphous La₂Hf₂O₇", "defect": "Ta in place of Hf", "method": "These results are calculated by density functional theory, in the hybrid HSE06 unless a key names another functional. The film is modelled by 6 periodic cells, with no surface, which were chosen from 8 for a low energy and a wide gap. First the learned potential PET-MAD-S 1.6 quenched them from the melt at about 80 K/ps, with springs to keep hot anions from pairing. r²SCAN then aged each by keeping whichever of over 100 local disturbances lowered it, and r²SCAN+rVV10 relaxed it to zero stress. Plain r²SCAN then relaxed its atoms once more. Each site is a random Hf atom of a cell. The film only relaxes about the defect, and isn't melted or annealed with it, so an impurity that was there during growth may be bonded otherwise. Our plane-wave PAW DFT code relaxed each charge at fixed volume and spin, first in r²SCAN (500 eV) from distorted starts and from the neighbouring charges' structures, and then in HSE06 (450 eV) from the best of those, at Γ. Spin–orbit coupling and zero-point motion are left out. Charged cells have Kumagai and Oba's correction, and vertical levels that of Gake et al., both in our own code, with the film's dielectric constants from perturbation theory in r²SCAN, at Γ in one to three of its cells.", "known_error": "In our tests, mostly on vacancies, H and main-group guests in oxides and nitrides, a site's thermodynamic level in HSE06 moved by 0.05 eV in VASP at the same structures (root mean square), by 0.2 in a cell four times as large, and by 0.2 with 60% more starts, which moved a mean of six sites by 0.1. Most hardly moved, and a few by 1 eV or more. Those starts moved HSE06's vertical levels by 0.4 eV, and formation energies in both HSE06 and r²SCAN by 0.2, apart from two sites in Si₃N₄. Where we compared them, HSE06's gaps of such cells lay from about 1.5 eV under measured ones (SiO₂ and AlN) to about 1 over (Nb₂O₅), so whether a level near an edge is in a real film's gap isn't settled.", "check_against_measurements": "In HSE06, eleven vertical levels in amorphous oxides were 0.9 eV from measured absorption, photoemission and detrapping energies (root mean square), which misses our bar of 0.6, though an absorption also has the attraction that these leave out. The error in a change was 1.2 eV, against 2.1 for predicting none. HSE06's thermodynamic levels in two silicate glasses failed against redox potentials in melts: under 80% of pairs were in order, and changes were worse than predicting none. A melt compensates each charge and these cells don't, and the errors follow the defect's charge, by about 1 eV for each unit.", "definitions": "A level is the Fermi level at which two relaxed charges are equal in energy, whatever barrier lies between them. A vertical level keeps the atoms of its first charge, and has no attraction between electron and hole. Each method's edges are its own highest filled and lowest empty levels of the same cell with nothing added. They can be tail states, and they and the film's own traps can lie on the miscoordinated atoms that a fast quench leaves. U is the level at which a charge gains an electron less that at which it loses one. It is given only at sites where every carrier is on or beside the defect, and the spin on the Ta changes in both steps with no bond between anions made or broken, so its mean needn't be the difference of the mean levels. A carrier counts as spread if under about half of it lies in a sphere of 15 atoms' volume. So small a cell can't hold a shallow, hydrogen-like state. A state with no unpaired electron is spin-restricted. Each method has its own state of each charge, which is the lowest that it found, except that one with a spread carrier has to be 0.7 eV lower to count, and one with a carrier trapped elsewhere 0.5 eV. Charges that weren't tried can be lower, as the film itself can trap further carriers. A bond is any contact within 0.45 Å of the covalent radii's sum that no third atom bridges at over 80°. Formation energies have the Fermi level at the method's own valence edge, and exchange atoms with bcc Ta and hcp Hf. They leave out what the glass itself gained, where undoing the defect shows a gain. If the Ta held all the change, its formal valence would be the charge plus 4. An atom's spin or share is that in its Voronoi cell.", "charges_tried": ["+1", "0", "−1"], "site": "1 of 6", "place_angstrom": [5.29, 5.91, 8.94], "bonds_of_the_Hf_that_was_there_in_r2scan": "O at 1.99, O at 2.11, O at 2.12, O at 2.15, O at 2.19, O at 2.21, O at 2.34 Å", "the_host_cells_atoms_by_number_of_bonds_in_r2scan": {"Hf": {"6": 19, "7": 1}, "La": {"5": 1, "6": 3, "7": 10, "8": 6}, "O": {"3": 19, "4": 50, "5": 1}}, "structure_before_relaxing_made_from_the_r2scan_host": {"lattice_angstrom": [[11.608, 0.095, 0.041], [0.098, 11.899, -0.053], [0.039, -0.054, 11.783]], "positions_angstrom": {"Hf1": [2.3, 10.76, 7.06], "Hf2": [0.79, 4.84, 4.9], "Hf3": [5.36, 8.16, 6.42], "Hf4": [9.33, 5.96, 0.59], "Hf5": [12.0, 3.34, 2.04], "Hf6": [7.18, 4.64, 6.72], "Hf7": [10.53, 9.94, 8.45], "Hf8": [11.01, 7.3, 10.28], "Hf9": [6.46, 11.43, 2.83], "Hf10": [2.31, 1.45, 9.1], "Hf11": [8.48, 4.21, 9.74], "Hf12": [7.86, 10.2, 6.38], "Hf13": [11.11, 9.93, 4.59], "Hf14": [5.86, 2.86, 3.51], "Hf15": [9.37, 4.67, 3.54], "Hf16": [5.64, 5.4, 0.43], "Hf17": [10.75, 1.04, 11.01], "Hf18": [11.95, 11.83, 1.99], "Hf19": [5.27, 2.53, 9.49], "La20": [11.95, 7.47, 2.62], "La21": [5.07, 8.8, 0.74], "La22": [3.11, 9.66, 3.96], "La23": [3.27, 1.43, 1.13], "La24": [8.85, 1.22, 4.67], "La25": [11.21, 3.37, 7.79], "La26": [3.75, 5.93, 3.11], "La27": [5.24, 10.35, 9.31], "La28": [2.32, 4.95, -1.04], "La29": [9.91, 7.21, 6.02], "La30": [0.83, 1.23, 5.16], "La31": [8.38, 0.95, 8.76], "La32": [7.75, 7.97, 9.56], "La33": [5.32, 0.71, 6.45], "La34": [3.8, 4.11, 6.44], "La35": [8.78, 10.27, 12.15], "La36": [7.78, 2.22, 0.89], "La37": [1.71, 7.23, 7.32], "La38": [1.63, 10.26, 10.71], "La39": [7.38, 8.02, 3.5], "O40": [5.92, 3.92, 1.78], "O41": [-0.69, 1.63, 12.9], "O42": [8.58, 3.53, 7.79], "O43": [11.54, 5.56, 6.75], "O44": [3.67, 5.67, 0.75], "O45": [4.19, 15.46, 3.96], "O46": [1.38, 4.94, 2.91], "O47": [5.87, 10.18, 6.88], "O48": [4.84, 4.4, 10.46], "O49": [3.82, 1.71, 10.62], "O50": [5.62, 1.35, 1.9], "O51": [7.48, 5.73, 8.66], "O52": [8.1, 0.23, 2.09], "O53": [2.48, 5.85, 5.37], "O54": [5.7, 3.97, 8.1], "O55": [7.17, 2.68, 10.26], "O56": [1.06, -1.17, 5.42], "O57": [7.46, 10.51, 4.42], "O58": [8.72, 0.52, 11.18], "O59": [1.48, 3.27, 9.17], "O60": [9.97, 2.69, 9.98], "O61": [3.13, 11.29, 8.85], "O62": [11.04, 11.21, 0.35], "O63": [1.2, 12.61, 10.5], "O64": [1.77, 3.29, 0.6], "O65": [10.79, 6.0, 4.16], "O66": [0.92, 9.56, 8.04], "O67": [3.4, 5.74, 8.36], "O68": [8.04, 3.09, 3.33], "O69": [9.97, 9.96, 6.36], "O70": [3.36, 8.91, 6.64], "O71": [5.82, 6.83, 1.88], "O72": [8.41, 5.35, 5.27], "O73": [10.23, 4.37, 1.59], "O74": [0.47, -2.08, 2.81], "O75": [10.11, 7.82, 8.42], "O76": [3.9, 2.15, 7.91], "O77": [10.5, -0.09, 9.21], "O78": [8.98, 7.74, 11.55], "O79": [10.99, 9.3, 10.36], "O80": [1.21, 6.81, 9.69], "O81": [12.95, 1.63, 2.8], "O82": [5.53, 7.96, 8.49], "O83": [10.8, 11.91, 3.81], "O84": [3.54, 11.6, 5.65], "O85": [11.29, 6.77, 0.47], "O86": [1.33, 0.75, 7.48], "O87": [7.07, 9.62, 1.88], "O88": [7.77, 0.34, 6.58], "O89": [7.76, 4.86, -0.12], "O90": [0.42, 8.12, 5.25], "O91": [6.01, 0.71, 8.83], "O92": [3.73, 9.47, 10.88], "O93": [9.95, 5.5, 10.23], "O94": [1.49, 3.3, 5.99], "O95": [6.71, 9.75, -0.85], "O96": [11.01, 3.4, 4.01], "O97": [6.22, 1.01, 4.32], "O98": [8.61, 6.21, 2.43], "O99": [5.6, 6.07, 6.63], "O100": [8.39, 10.16, 8.48], "O101": [2.1, 11.41, 1.05], "O102": [6.24, 3.32, 5.58], "O103": [7.49, 8.18, 6.09], "O104": [-1.85, 8.52, 3.77], "O105": [2.62, 7.84, 2.62], "O106": [5.87, 6.81, 10.77], "O107": [10.42, 1.79, 6.3], "O108": [4.63, 10.61, 2.49], "O109": [5.01, 8.07, 4.44], "Ta110": [5.29, 5.91, 8.94]}}, "gap_in_hse06_ev": 5.25, "gap_in_r2scan_ev": 4.15, "levels": [{"charges": "+1/0", "above_valence_edge_in_hse06_ev": 4.53, "below_conduction_edge_in_hse06_ev": 0.71, "above_valence_edge_in_r2scan_ev": 3.77}, {"charges": "0/−1", "above_valence_edge_in_hse06_ev": 4.8, "below_conduction_edge_in_hse06_ev": 0.45, "above_valence_edge_in_r2scan_ev": 3.95}], "vertical_levels": [{"from_charge": "0", "to_charge": "+1", "above_valence_edge_in_hse06_ev": 3.47, "below_conduction_edge_in_hse06_ev": 1.78}, {"from_charge": "−1", "to_charge": "0", "above_valence_edge_in_hse06_ev": 3.43, "below_conduction_edge_in_hse06_ev": 1.82}], "u_by_charge_in_hse06_ev": {"0": 0.27}, "states_in_hse06": [{"charge": "+1", "unpaired_electrons": 0, "lowest_of_the_charges_tried_at_fermi_levels": "below 4.53 eV", "formation_energy_in_r2scan_ev": -0.67, "correction_included_in_hse06_ev": 0.02, "bonds_of_the_added_Ta": "O at 1.88, O at 2.00, O at 2.03, O at 2.07, O at 2.10, O at 2.12, O at 2.27 Å", "unpaired_electrons_tried_in_either_method": [0], "starts": {"HSE06": 1, "r²SCAN": 6}, "largest_force_ev_per_angstrom": 0.023, "relaxed_positions_of_atoms_that_moved_over_0.15_angstrom": {"O67": [3.52, 5.81, 8.42]}}, {"charge": "0", "unpaired_electrons": 1, "carriers": "on or beside the defect", "lowest_of_the_charges_tried_at_fermi_levels": "above 4.53 eV and below 4.80 eV", "formation_energy_in_r2scan_ev": 3.1, "bonds_of_the_added_Ta": "O at 1.99, O at 2.02, O at 2.09, O at 2.10, O at 2.20, O at 2.22, O at 2.28 Å", "atoms_with_most_spin": [{"atom": "Ta110", "spin": 0.61}], "unpaired_electrons_tried_in_either_method": [1], "starts": {"HSE06": 1, "r²SCAN": 8}, "largest_force_ev_per_angstrom": 0.044}, {"charge": "−1", "unpaired_electrons": 0, "carriers": "on or beside the defect", "lowest_of_the_charges_tried_at_fermi_levels": "above 4.80 eV", "formation_energy_in_r2scan_ev": 7.06, "correction_included_in_hse06_ev": 0.13, "bonds_of_the_added_Ta": "O at 1.99, O at 2.02, O at 2.11, O at 2.13, O at 2.13, O at 2.25, O at 2.44 Å", "other_minima": [{"uncorrected_energy_over_this_in_hse06_ev": 0.08, "unpaired_electrons": 0}, {"uncorrected_energy_over_this_in_hse06_ev": 0.11, "unpaired_electrons": 2}], "unpaired_electrons_tried_in_either_method": [0, 2], "starts": {"HSE06": 3, "r²SCAN": 12}, "largest_force_ev_per_angstrom": 0.02, "relaxed_positions_of_atoms_that_moved_over_0.15_angstrom": {"Hf11": [8.05, 4.42, 9.71], "La25": [11.08, 3.46, 7.89], "O40": [5.76, 3.97, 1.81], "O48": [4.67, 4.35, 10.46], "O51": [7.49, 5.95, 8.41], "O67": [3.53, 5.69, 8.45], "O80": [1.11, 6.67, 9.58], "O89": [7.77, 4.76, 0.06], "O93": [9.69, 5.6, 10.2], "O106": [5.73, 6.9, 10.73], "Ta110": [5.46, 5.89, 9.03]}}]}